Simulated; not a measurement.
{"formula": "PtGeS", "space_group": "Pca2_1", "property": "effective masses", "method": {"name": "r²SCAN without spin–orbit coupling or phonons, as the bare bands' conductivity masses, averaged over each edge's carriers at 300 K", "program": "The DFT code and BoltzTraP2 26.3.1", "known_error": "In our tests against HSE06 with spin–orbit coupling, r²SCAN's mean masses were 8% off for the electrons of 12 semiconductors and 13% off for the holes of nine, which were mostly too light."}, "notes": ["A carrier's mass is the harmonic mean over directions.", "The distance to the next band is the least at one k-point, among the states within 0.1 eV of the edge.", "Spin–orbit coupling on its heavy atoms can change the masses markedly.", "Coordinates of k are in the reciprocal axes of the conventional cell."], "values": {"electron_mass_mₑ": 0.27, "electron_masses_by_direction_mₑ": {"along c": 0.22, "along a": 0.26, "along b": 0.37}, "electron_density_of_states_mass_mₑ": 0.66, "effective_density_of_conduction_states_at_300_K_per_cm3": 1.3e+19, "conduction_bottom_at": "near k = (0.39, 0.5, 0.38)", "distance_to_the_next_conduction_band_eV": 0.34, "hole_mass_mₑ": 0.43, "hole_masses_by_direction_mₑ": {"along b": 0.31, "along a": 0.41, "along c": 0.74}, "hole_density_of_states_mass_mₑ": 1.2, "effective_density_of_valence_states_at_300_K_per_cm3": 3.4e+19, "valence_top_at": "near k = (0.4, 0.4, 0)", "distance_to_the_next_valence_band_eV": 0.0}, "structure": {"cell": {"a": 5.896, "b": 5.936, "c": 5.868}, "sites": [["Pt", "4a", 0.003, 0.2498, 0], ["Ge", "4a", 0.1132, 0.1317, 0.3864], ["S", "4a", 0.1136, 0.637, 0.1109]], "relaxed_in": "r²SCAN", "starting_structure": "a calculated one from the Materials Project"}, "ground_state": {"method": "r²SCAN", "program": "dft", "energy_above_hull_meV_per_atom": 0, "magnetic_order": "none"}, "notes_on_the_results": {"notes": ["The remaining notes are on the crystal's structure and ground state.", "At its size, the gap in r²SCAN is typically 20 to 40% too narrow, by our tests, and can be under half the real one."]}, "run_times": {"this_property": ["r²SCAN single point with band energies, 2 runs (12 atoms, 54 k-points): 9 s (bands at 2 k-points) and 24 s (bands at 54 k-points) on 4 vCPUs (AMD EPYC).", "r²SCAN single point with band energies, 5 runs (12 atoms, 54 k-points): from 13 s (bands at 279 k-points) to 20 s (bands at 241 k-points) on 16 vCPUs (AMD EPYC), summing to 86 s.", "BoltzTraP2, band interpolation and Boltzmann transport (12 atoms, 6 bands, 777 irreducible k-points): 24 s on 4 vCPUs (AMD EPYC).", "Together these used 27 vCPU-minutes."]}}